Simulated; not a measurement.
{"film": "Mo", "face": "Mo(321)", "precursor": "MoCl5", "co_reactants": ["NH3"], "about": "A calculated cycle of thermal atomic layer deposition (ALD), in growth on one face of the film itself, so it says nothing of nucleation on another material. Its values are calculated, and use a measurement only where they say so. The precursor and the process may never have been tried, and volatility wasn't calculated. * marks an adsorbed species, (g) a gas and (s) a solid. Formulas show which atoms are joined, and no multiple bonds.", "caveat": "In rev-vdW-DF2's tests of this slab with Cl, CO and an adatom, a finer k-mesh than the energies' moved an energy of adsorption by up to 0.02 eV (0.9%), a wider cell (where the site was the same) by 0.010 eV (0.5%), and more held layers by 0.007 eV (0.4%), where the percentages are of those energies' mean size.", "series": ["Thermal ALD on Mo(321) with NH3, in which the metal's precursor changes", "Thermal ALD on Mo(321) from MoCl5, in which the co-reactant changes", "Thermal ALD from MoCl5 and NH3, in which the film or its face changes"], "conditions": "MoCl5 at 10 Pa for 2 s, then NH3 at 100 Pa for 10 s, each followed by 5 s in vacuum.", "method": {"slab": "The slab was cut from the crystal at rev-vdW-DF2's lattice (a = 3.149 Å), and is 8.2 Å thick, with its lowest 45% of atoms held. It has narrow (110) terraces, between close-packed steps.", "dft": "Plane-wave PAW DFT in our DFT code. Each adsorbed fragment and each step was calculated alone on a slab about 11 to 14 Å wide. Learned potentials proposed poses and paths, and rev-vdW-DF2 gave the structures and the adsorbates' harmonic vibrations. r²SCAN+rVV10, optB88-vdW and RPBE are single points on those. optB88-vdW is close kin to rev-vdW-DF2, so their agreement shows little. RPBE has no dispersion, and can leave a molecule unbound on those structures, which acts as a false barrier to its landing, so its kinetics means little for bulky precursors.", "network": "The steps were listed by rule: the loss of each ligand, the scissions of small fragments, chosen transfers of H and of ligands, and the ways to volatile products. A step outside that list may be faster. A metal complex or silane that any of our cycles doses is taken only in the pose in which it lands, even where a step makes it on the face. Some have a form that is lower by 0.2 to about 2 eV, so such a step can be far too slow.", "rates": "Harmonic transition-state theory, on the adsorbates' own modes less a saddle's lowest, with those under 50 cm⁻¹ raised to that, and ideal gases with their full entropy. There's no tunnelling, and equivalent paths count once. Diffusion and a molecule's landing in its adsorbed state are assumed to have no barrier. An atom joins or leaves a solid, with no barrier, as a bare adatom. On a flat face a lone one usually lies well above the solid, so the last ligand may leave more easily at a real step or island. A metal atom can also do so with one of the face's O, as at a kink, and in a further run with one halogen. Either can give etching, which may or may not be real. Where DFT's layers of a compound film's own elements, or of Al or Zn, gather into islands, atoms also pass straight between those and the solids, which can speed etching as well as growth, though a step's values are a lone adatom's. Other atoms first have to leave theirs.", "simulation": "Our own mean-field rate equations, with 15 sites a nm² and nothing fitted to measurements, ran from the clean face for up to 100 cycles. Residues can go on building up for thousands, so even a growth that isn't marked as still changing may later fall, or stop. By-products never return, one with a metal, Si or B but no C or H leaves no faster than its vapour pressure in that functional allows (where it isn't also a reactant, and the calculated solids and 100 Pa of O2 can make it up; RPBE's is often many powers of ten above the others', and can give false etching), and the face keeps its structure. In a cycle, residues stay on top and block the face, and a solid that their chemical potentials favour is only noted. The precursor was also run by itself, on the steps that all its cycles on this face share, and once more with its metal's carbides, nitrides, oxides and phosphides free to grow and one atomic layer of the film within reach. Any carbon of its own can also become graphite, with no barrier, in a third such run, and in no other. In those three its own O, and its N except on a nitride, are crowded as its other fragments are. No other solid has a surface of its own, so the model can miss the growth of an oxide that ends a real window. The cycles ended sooner only where they repeated exactly, or were very slow to integrate. Any others are marked as still changing if their deposit varied by over 5% plus 0.005 atoms a nm² in the last 30, unless they swing. A swing's mean can depend on the time steps. Bare foreign adatoms that are under 1e-20 a site name no solid, unless the face also holds islands of them, or bare carbon chains.", "crowding": "A fragment's binding weakens as in DFT's layers of it, or of one with the same two or more atoms other than H, and steeply beyond the densest, which a small cell can make too sharp for a large ligand. Any other, and NH3, is raised by the layer's spreading pressure times its van der Waals footprint, and if it's volatile by at most its binding. Any attraction in DFT's layers is left out, unless single atoms gather into islands. A gas with a calculated vapour pressure counts as volatile above 1e-4 Pa, a sharp switch that can itself start or stop the growth. Only this cycle's own layers lend their curves, so another cycle on this face may crowd the same fragment differently. A molecule that may lie on top of the layer takes almost no room, so one that evaporates slowly can pile up past a layer. A metal complex's saddle is raised as its reactants are, and any other by the mean of its two sides. There are no hydrogen bonds between unlike species, so NH3 and H2O are hindered too much. In 5678 of our rev-vdW-DF2 calculations of a fragment or a saddle in a layer of another, made after this rule was chosen, the mean rise was 0.52 eV, and 0.80 eV by this rule, whose mean error was 0.50 eV (77% of the rises' mean size). 40% of those layers were of O, CO, Cl or F, and 75% on pure metals. A full layer can jam, since a step's products need their whole size in it, which can give a false lack of growth. Growth can be very sensitive to those sizes: making one residue 7% smaller cut one cycle's a hundredfold, and giving fragments that differ only in H their own sizes, in place of one, moved some onsets by over 200 K, in several functionals alike. The model also assumes that H crowds only H, that bare metal atoms crowd only each other, that a co-reactant's own O, N, halogen, Si, B, Al or Zn species crowd only each other (but for O beside a halide or oxide precursor), and that all the rest crowd each other. In DFT's layers those groups do crowd each other. The assumption stands in for a real layer's defects and for reactions on top of it, so the groups' amounts can add up to more than a real face holds. One further run has a single group."}, "checks_against_measurements": ["This model missed our pass mark against published processes (70% of each outcome right, and temperatures within 50 K, better than guessing their median and 75% in order). So did an earlier version, whose cases guided its changes. It ran at its own doses, on flat faces, and is fitted to no case, but wasn't built blind to any. Growth counted, self-limited or not, at any temperature that the paper tried, unless one foreign solid stayed favoured. The figures are rev-vdW-DF2's. Its new cases are too few for a pass. Of 6 processes that grew the metal, it grew it in 3, but all of those are just old cases with one more dose. In 6 that grew an oxide or a nitride, it grew no metal, but nothing else either. For 7 precursors, its temperatures of decomposition were a mean 219 K from the published ones (42% of the absolute temperature; +162 K with its sign), or 120 K (23%; +40 K) if their carbon can become graphite, against 85 K for guessing their median. Many of the published ones are only upper bounds, and one is disputed. On the old cases, which are no test of the changes, it grew the metal in 19 of the 24 that did (RPBE in 4, and rev-vdW-DF2 in 2 if every adsorbate crowds every other), and wrongly in 3 of the 11 that didn't. It was off by 78 K (16%; +58 K) in 18 lowest reported temperatures of growth, against 47 K for guessing, and by 267 K (50%; +255 K) in 8 of decomposition, or 126 K (24%; +37 K) with graphite, against 86 K. Temperatures outside 50 to 650 °C count as those ends, and without graphite 9 of the 15 precursors didn't decompose below 650 °C. Most of the processes that grew the metal burn the ligands of Ru, Rh or Ir, and none confirms the model's growth from a chloride, or of a silicide or an aluminide.", "Against the tabulated enthalpies of 26 whole reactions of 12 precursors (halides, carbonyls and RuO₄), for each molecule of precursor, the mean absolute error was 1.57 eV (47% of the mean size) in rev-vdW-DF2, 1.59 (47%) in r²SCAN+rVV10, 1.94 (57%) in optB88-vdW and 1.76 (52%) in RPBE. Every one was too far uphill in every method, so the methods' spread doesn't show this error. VASP repeated three of them in all but RPBE, and was a further 0.05 to 0.36 eV uphill (2% to 13% of the error). In rev-vdW-DF2, 93 differences between them of over 0.3 eV (5.1 on average) were 15% off, and 95% had the right sign. So rev-vdW-DF2 missed our pass mark (0.5 eV and 15%). For 3 that burn two precursors' ligands, the mean absolute error was 5.53 eV (8.9% of the mean size) in rev-vdW-DF2, 4.46 (7.1%) in r²SCAN+rVV10, 5.67 (9.1%) in optB88-vdW and 4.88 (7.8%) in RPBE. So rev-vdW-DF2 missed our pass mark (the same).", "Against 15 barriers of small molecules on Ru, Rh, Ir and NiAl, derived from measurements (three are those of functionals that match molecular beams, one of them RPBE), the mean absolute error was 0.41 eV (46% of the mean size) in rev-vdW-DF2, 0.50 (55%) in r²SCAN+rVV10, 0.35 (39%) in optB88-vdW and 0.16 (18%) in RPBE. On average rev-vdW-DF2 put the 7 from the gas 0.56 eV (77%) too low, the 5 splittings on the surface 0.29 eV (31%) too low and the 3 recombinations 0.28 eV (22%) too high. In rev-vdW-DF2, 29 differences between them of over 0.2 eV (0.87 on average) were 58% off, and 86% had the right sign. So rev-vdW-DF2 missed our pass mark (0.2 eV and 25%, with differences under 50% off and 85% right in sign). RPBE met it. Trends between faces are barely tested. No measured case had a halogen, a precursor or a large ligand, or was on Mo or a silicide.", "Against 9 binding energies of H, O and small molecules on Ru, Rh and Ir, derived from measurements, the mean absolute error was 0.33 eV (29% of the mean size) in rev-vdW-DF2, 0.49 (43%) in r²SCAN+rVV10, 0.33 (29%) in optB88-vdW and 0.29 (25%) in RPBE. In rev-vdW-DF2, all of them were too strong. RPBE's error is mostly that of NH₃ and two alkanes, which it binds too weakly or not at all. In rev-vdW-DF2, 7 differences between them of over 0.2 eV (0.61 on average) were 25% off, and 100% had the right sign. So rev-vdW-DF2 missed our pass mark (0.2 eV and 25%, with differences under 50% off and 85% right in sign). Trends between faces are barely tested. No measured case had a halogen, a precursor or a large ligand, or was on Mo or a compound."], "this_network": {"fragments": 21, "steps": {"with a saddle": 24, "with no saddle on their lowest proposed path": 2, "with an estimated top": 2, "dropped, since a fragment of theirs falls apart by itself": 2}, "layers": 6}, "how_steps_are_given": "Each functional's list is the reaction energy and the barrier (electronic, in eV), and log10 of the rate constant per second at 200, 300 and 400 °C. All are for the bare face, and count from reactants that lie apart, so crowding changes them. A rate is the constant times each reactant's coverage, and a landing's is for one site at its dose's pressure. The bonds and the prefactor are rev-vdW-DF2's, and the prefactor goes with the electronic barrier at 300 °C. The lists of fastest steps rank only scissions, chosen transfers and desorption, and not additions or most other reverse steps, which may be faster.", "cycle": {"simulation": "rev-vdW-DF2's at 400 °C", "outcome": "no growth of Mo", "route": "A closed route for one unit of film, which doesn't run at any useful rate. It's pieced together from the commonest steps in any of that simulation's cycles, with a preference for taking up a co-reactant and for ordinary by-products.", "net": {"reaction": "MoCl5(g) + 5/3 NH3(g) → Mo(s) + 5/6 N2(g) + 5 HCl(g)", "electronic energy, and free energy at 200, 300 and 400 °C with each gas at 1 bar, in eV": {"rev-vdW-DF2": [2.07, -0.35, -0.75, -1.16], "r²SCAN+rVV10": [2.43, 0.01, -0.4, -0.8], "optB88-vdW": [2.31, -0.11, -0.51, -0.92], "RPBE": [1.83, -0.6, -1.0, -1.4]}, "agreement": "The functionals agree on the sign at 300 °C, where they differ by up to 0.60 eV, or 90% of its mean size.", "by_other_methods": {"about": "Enthalpy at 298 K, partly from measurement. The gases and the solid's free atoms are in each method, in Gaussians, with rev-vdW-DF2's vibrations. The atoms condense by their elements' measured enthalpies of sublimation (CRC Handbook, 2000), and a compound forms from its elements in rev-vdW-DF2. It has no spin–orbit coupling, whose lowering of a heavy atom would put deposition further downhill. No rate or simulation uses it. Against the tabulated enthalpies of 12 reductions of gaseous halides and oxides by H₂, the mean absolute error was 0.46 eV (20% of the mean size) in ωB97M-V, 0.55 (23%) in ωB97M(2) and 0.35 (15%) in CCSD(T). So ωB97M-V missed our pass mark (0.5 eV and 15%). On the 26 reactions by which the slabs' methods were checked, the mean absolute error was 0.72 eV (21% of the mean size) in ωB97M-V, 0.85 (25%) in ωB97M(2) and 0.32 (9.4%) in CCSD(T). On the 3 that burn ligands, the mean absolute error was 1.68 eV (2.7% of the mean size) in ωB97M-V, 1.68 (2.7%) in ωB97M(2) and 0.32 (2.1%) in CCSD(T) (on the 1 that gave a value). No scored case had Rh or Ir.", "enthalpy_at_25_°C_eV": {"CCSD(T)": -0.19, "ωB97M-V": -0.15, "ωB97M(2)": 0.19}}}, "doses": [{"dose": "MoCl5", "sum": "MoCl5(g) → Mo(s) + 5 Cl*", "steps": [{"step": "MoCl5(g) → MoCl5*", "rev-vdW-DF2": [-7.03, 0.0, 3.7, 3.6, 3.6], "r²SCAN+rVV10": [-7.63, 0.0, 3.7, 3.6, 3.6], "optB88-vdW": [-6.9, 0.0, 3.7, 3.6, 3.6], "RPBE": [-4.84, 0.0, 3.7, 3.6, 3.6]}, {"step": "MoCl5* → MoCl4* + Cl*", "note": "In DFT further bonds parted beyond its top.", "rev-vdW-DF2": [-1.16, 0.0, 12.3, 12.3, 12.3], "r²SCAN+rVV10": [-1.27, 0.0, 12.5, 12.5, 12.4], "optB88-vdW": [-1.25, 0.0, 12.3, 12.3, 12.3], "RPBE": [-1.3, 0.0, 12.4, 12.4, 12.4], "bonds_at_the_saddle": "Mo–Cl 2.58 Å", "log10_prefactor": 12.3}, {"step": "MoCl4* → MoCl* + 3 Cl*", "note": "In DFT further bonds parted beyond its top. No minimum was found for MoCl3*, whose pieces stand for it.", "rev-vdW-DF2": [-2.66, 0.06, 11.8, 11.9, 12.0], "r²SCAN+rVV10": [-2.84, 0.05, 11.9, 12.0, 12.0], "optB88-vdW": [-2.6, 0.07, 11.7, 11.8, 11.9], "RPBE": [-3.11, 0.13, 11.1, 11.3, 11.5], "bonds_at_the_saddle": "Mo–Cl 2.65 Å", "log10_prefactor": 12.5}, {"step": "MoCl* → Mo* + Cl*", "rev-vdW-DF2": [-0.07, 0.25, 10.2, 10.7, 11.0], "r²SCAN+rVV10": [-0.05, 0.3, 9.7, 10.2, 10.6], "optB88-vdW": [-0.1, 0.22, 10.5, 10.9, 11.2], "RPBE": [-0.13, 0.24, 10.3, 10.8, 11.1], "bonds_at_the_saddle": "Mo–Cl 2.88 Å", "log10_prefactor": 12.9}, {"step": "Mo* → Mo(s)", "reaction_energy_eV": {"rev-vdW-DF2": -0.52, "r²SCAN+rVV10": -0.58, "optB88-vdW": -0.5, "RPBE": -0.5}}]}, {"dose": "NH3", "sum": "5/3 NH3(g) + 5 Cl* → 5/6 N2(g) + 5 HCl(g)", "steps": [{"step": "NH3(g) → NH3*", "times": "5/3", "rev-vdW-DF2": [-1.19, 0.0, 5.3, 5.2, 5.2], "r²SCAN+rVV10": [-1.3, 0.0, 5.3, 5.2, 5.2], "optB88-vdW": [-1.19, 0.0, 5.3, 5.2, 5.2], "RPBE": [-0.76, 0.0, 5.3, 5.2, 5.2]}, {"step": "NH3* → NH2* + H*", "times": "5/3", "rev-vdW-DF2": [-1.3, 0.65, 6.8, 7.7, 8.4], "r²SCAN+rVV10": [-1.47, 0.62, 7.0, 7.9, 8.5], "optB88-vdW": [-1.31, 0.68, 6.4, 7.4, 8.1], "RPBE": [-1.24, 0.74, 5.8, 6.9, 7.6], "bonds_at_the_saddle": "N–H 1.37 Å", "log10_prefactor": 13.4}, {"step": "NH2* → NH* + H*", "times": "5/3", "rev-vdW-DF2": [-0.4, 1.03, 3.7, 5.3, 6.4], "r²SCAN+rVV10": [-0.48, 1.09, 3.0, 4.7, 5.9], "optB88-vdW": [-0.38, 1.11, 2.7, 4.5, 5.8], "RPBE": [-0.27, 1.25, 1.3, 3.4, 4.8], "bonds_at_the_saddle": "N–H 1.34 Å", "log10_prefactor": 14.3}, {"step": "NH* → H* + N*", "times": "5/3", "rev-vdW-DF2": [-0.26, 0.97, 4.3, 5.8, 6.9], "r²SCAN+rVV10": [-0.31, 1.05, 3.4, 5.1, 6.3], "optB88-vdW": [-0.27, 1.03, 3.6, 5.3, 6.5], "RPBE": [-0.29, 1.04, 3.6, 5.2, 6.4], "bonds_at_the_saddle": "N–H 1.43 Å", "log10_prefactor": 14.4}, {"step": "Cl* + H* → HCl*", "times": "5", "note": "Its lowest proposed path had no saddle. Any further barrier is the height of a pose on that path over the lowest one.", "rev-vdW-DF2": [2.77, 2.77, -16.2, -11.0, -7.3], "r²SCAN+rVV10": [3.0, 3.0, -18.4, -12.8, -8.8], "optB88-vdW": [2.81, 2.81, -16.6, -11.3, -7.6], "RPBE": [2.79, 2.79, -16.3, -11.0, -7.3], "log10_prefactor": 13.4}, {"step": "HCl* → HCl(g)", "times": "5", "rev-vdW-DF2": [0.41, 0.41, 10.5, 11.2, 11.6], "r²SCAN+rVV10": [0.52, 0.52, 9.4, 10.2, 10.8], "optB88-vdW": [0.41, 0.41, 10.5, 11.2, 11.6], "RPBE": [-0.03, 0.0, 13.0, 13.1, 13.1], "log10_prefactor": 14.8}, {"step": "2 N* → N2*", "times": "5/6", "rev-vdW-DF2": [1.49, 1.7, -5.1, -2.0, 0.3], "r²SCAN+rVV10": [1.68, 1.91, -7.3, -3.8, -1.3], "optB88-vdW": [1.53, 1.74, -5.5, -2.3, 0.0], "RPBE": [1.61, 1.84, -6.6, -3.2, -0.8], "bonds_at_the_saddle": "N–N 1.72 Å", "log10_prefactor": 13.0}, {"step": "N2* → N2(g)", "times": "5/6", "rev-vdW-DF2": [1.91, 1.91, -3.3, 0.2, 2.6], "r²SCAN+rVV10": [2.03, 2.03, -4.6, -0.9, 1.7], "optB88-vdW": [1.79, 1.79, -2.1, 1.2, 3.5], "RPBE": [0.99, 0.99, 6.4, 8.2, 9.5], "log10_prefactor": 17.0}]}]}, "competing_reactions": {"fastest_steps_of_each_reactant_and_ligand": {"MoCl5*": [{"step": "MoCl5* → MoCl2* + 3 Cl*, with no saddle by assumption", "note": "Many starts of MoCl5* fell apart as they relaxed on the learned potential PET-MAD, so the simulation lets it split and rejoin with no saddle, beside any path that has one. DFT didn't test that.", "reaction_energy_eV": {"rev-vdW-DF2": -3.47, "r²SCAN+rVV10": -3.67, "optB88-vdW": -3.5, "RPBE": -3.93}}, {"step": "MoCl5* → MoCl4* + Cl*", "values": "as above"}, {"step": "MoCl5* → MoCl5(g)", "rev-vdW-DF2": [7.03, 7.03, -55.7, -42.9, -33.9], "r²SCAN+rVV10": [7.63, 7.63, -62.2, -48.2, -38.4], "optB88-vdW": [6.9, 6.9, -54.4, -41.8, -32.9], "RPBE": [4.84, 4.84, -32.4, -23.6, -17.5], "log10_prefactor": 18.9}], "NH3*": [{"step": "NH3* + N* → NH2* + NH*", "rev-vdW-DF2": [-1.04, 0.44, 8.8, 9.3, 9.7], "r²SCAN+rVV10": [-1.16, 0.51, 8.0, 8.6, 9.1], "optB88-vdW": [-1.04, 0.46, 8.6, 9.1, 9.6], "RPBE": [-0.95, 0.64, 6.7, 7.6, 8.2], "bonds_at_the_saddle": "N–H 1.26 Å, N–H 1.36 Å", "log10_prefactor": 13.2}, {"step": "NH3* → NH2* + H*", "values": "as above"}, {"step": "NH3* → NH3(g)", "rev-vdW-DF2": [1.19, 1.19, 3.4, 5.4, 6.7], "r²SCAN+rVV10": [1.3, 1.3, 2.2, 4.4, 5.9], "optB88-vdW": [1.19, 1.19, 3.4, 5.3, 6.7], "RPBE": [0.76, 0.76, 7.9, 9.1, 9.9], "log10_prefactor": 15.8}]}, "the_precursor_alone": {"about": "One dose and purge of the precursor on the clean face at 400 °C, in rev-vdW-DF2's simulation.", "gases_given_off_less_taken_up_per_nm2": {"MoCl5(g)": -400, "MoCl4(g)": 400, "Cl2(g)": 200, "Cl(g)": 0.008}, "left_on_each_nm2": {"Cl*": 11}, "doubt": "For its gases to leave at 400 °C, the model's crowding has to weaken their binding: MoCl4's by at least 3.4 eV and Cl2's by at least 4.3 eV. On a real face they may stay, or react in another way.", "one_of_its_routes": "MoCl5(g) → MoCl4(g) + 1/2 Cl2(g)", "steps": [{"step": "MoCl5(g) → MoCl5*", "values": "as above"}, {"step": "MoCl5* → MoCl4* + Cl*", "values": "as above"}, {"step": "MoCl4* → MoCl4(g)", "rev-vdW-DF2": [5.97, 5.97, -44.8, -33.9, -26.3], "r²SCAN+rVV10": [6.21, 6.21, -47.5, -36.1, -28.2], "optB88-vdW": [5.9, 5.9, -44.1, -33.3, -25.8], "RPBE": [3.86, 3.86, -22.4, -15.4, -10.5], "log10_prefactor": 18.5}, {"step": "2 Cl* → Cl2(g)", "times": "1/2", "note": "No minimum was found for Cl2*, whose pieces stand for it.", "rev-vdW-DF2": [6.57, 6.57, -53.7, -41.7, -33.2], "r²SCAN+rVV10": [7.18, 7.18, -60.2, -47.0, -37.8], "optB88-vdW": [6.62, 6.62, -54.3, -42.1, -33.6], "RPBE": [5.96, 5.96, -47.2, -36.3, -28.6], "log10_prefactor": 16.1}]}, "by_thermodynamics": {"about": "Each reactant's most favourable overall reaction by itself or with the film, whatever its rate, among the calculated solids and this network's gases, by rev-vdW-DF2's free energy at 300 °C.", "MoCl5": {"reaction": "3/2 Mo(s) + MoCl5(g) → 5/2 MoCl2(s)", "electronic energy, and free energy at 200, 300 and 400 °C with each gas at 1 bar, in eV": {"rev-vdW-DF2": [-3.11, -1.89, -1.65, -1.41], "r²SCAN+rVV10": [-3.41, -2.19, -1.95, -1.71], "optB88-vdW": [-3.35, -2.12, -1.88, -1.64], "RPBE": [-1.74, -0.52, -0.28, -0.04]}, "agreement": "The functionals agree on the sign at 300 °C, where they differ by up to 1.67 eV, or 116% of its mean size."}, "NH3": {"reaction": "2 Mo(s) + NH3(g) → Mo2N(s) + 3/2 H2(g)", "electronic energy, and free energy at 200, 300 and 400 °C with each gas at 1 bar, in eV": {"rev-vdW-DF2": [-0.29, -0.78, -0.82, -0.86], "r²SCAN+rVV10": [-0.12, -0.61, -0.64, -0.69], "optB88-vdW": [-0.35, -0.84, -0.88, -0.92], "RPBE": [0.37, -0.12, -0.16, -0.2]}, "agreement": "The functionals agree on the sign at 300 °C, where they differ by up to 0.72 eV, or 115% of its mean size."}}, "decomposition_in_the_gas": {"method": "Single points in Gaussian bases in our DFT code, on PBE0-D3(BJ) structures, for the single steps that a search with the learned potential OrbMol-v2 found likeliest. Saddles have transition-state theory's rates, and bonds that break without one a ceiling, from rejoining at every collision. The rates are for 10 Pa of the vapour in 100 Pa of N2, and are forward ones alone, so less is lost where the products rejoin. Surfaces, chains and routes of several steps aren't counted, and can be far faster. Against 5 measured rates of silanes' and aluminium alkyls' eliminations at high pressure, the rates were off by a mean factor of 18.1 in ωB97M-V, 19.8 in PBE0-D3(BJ) and 86.0 in r²SCAN-D4. As free-energy barriers, in ωB97M-V, 8 differences between them of over 0.2 eV (0.68 on average) were 29% off, and 100% had the right sign. So ωB97M-V missed our pass mark (tenfold, with differences under 50% off and 85% right in sign). No transition metal's rate was checked, nor the slowing at low pressure. These rates aren't in the simulation.", "MoCl5": {"fastest_at_400_°C": "MoCl5 → MoCl4 + Cl", "log10 of a ceiling on the calculated channels' forward rate per second at 200, 300 and 400 °C": {"ωB97M-V": [-2.2, 0.4, 2.0], "PBE0-D3(BJ)": [-3.7, -0.8, 1.1], "r²SCAN-D4": [-5.9, -2.4, -0.1], "ωB97M(2)": [-4.0, -1.0, 0.9], "CCSD(T)": [-3.0, -0.3, 1.5]}}, "NH3": {"fastest_at_400_°C": "NH3 → NH2 + H", "log10 of a ceiling on the calculated channels' forward rate per second at 200, 300 and 400 °C": {"ωB97M-V": [-38.2, -29.6, -23.6], "PBE0-D3(BJ)": [-36.8, -28.6, -22.7], "r²SCAN-D4": [-36.3, -28.1, -22.3], "ωB97M(2)": [-38.4, -29.8, -23.8], "CCSD(T)": [-37.9, -29.4, -23.5]}}}}, "simulated_growth": {"about": "Simulated every 25 °C. Growth is the metal's atoms a nm² in the last cycle, and counts from 0.15. It's unlimited, as in chemical vapour deposition, if it's over 30 or if a dose of the precursor by itself still deposits over a quarter as much after 200 to 1,900 s of it, on the shared steps, which lack any traps or routes that this cycle's add. That deposit may then still be changing, by tenfold or more. What one reactant deposits otherwise is named at about that share, and etching is a net loss of the metal. Such rates assume an endless supply of gas. Self-limited growth needn't be saturated, since the cycle may clear the residues that stop a reactant by itself. A window is where growth is self-limited, the metal's share of the deposit is within 9 at.% of the film's, the precursor doesn't go on depositing with its residues, and no foreign solid is named. One is named only if it's favoured at the end of every dose (in unlimited growth, of the precursor's), among the elements and the incomplete set of compounds, nearly all binary, that were calculated. The face also has to hold over one atom a nm² of each of its foreign elements, even if only in whole ligands, so a solid may be favoured within a window too. Of several, the one that gains most for each of its atoms is named, though another may be more stable. All four functionals put every checked deposition from a halide, a carbonyl or RuO4 too far uphill, by about half of its enthalpy's mean size, so a lack of growth, or etching, may be false even where they agree.", "doubt": "In the model all sites are alike, and each fragment and top has the best place that was found, so on this face every site can act as the step's edge, and the terraces have no paths of their own. Up to 400 °C the film is etched as MoCl4 in only some functionals (250 to 400 °C in RPBE), so that may be their error. Near or below the simulated amounts of N*, DFT's layers rebuild the face or react, so their saturation is unsure, and a real face may go on reacting.", "rev-vdW-DF2": {"outcomes": {"50 to 350 °C": "no growth of Mo, with solid MoCl2 favoured", "375 to 600 °C": "no growth of Mo", "625 to 650 °C": "etching"}, "°C": [100, 150, 200, 250, 300, 350, 400], "Mo in a cycle": [0, 0, 0, 0, 0, -0.012, -0.041], "Mo from the precursor alone": [0, 0, 0, 0, 0, 0, -0.026], "at_400_°C_where_the_cycles_give_no_growth": {"left_on_each_nm2": {"Cl*": 11, "N*": 7.5}}}, "r²SCAN+rVV10": {"outcomes": {"50 to 400 °C": "no growth of Mo, with solid MoCl2 favoured", "425 to 650 °C": "no growth of Mo"}, "°C": [100, 150, 200, 250, 300, 350, 400], "Mo in a cycle": [0, 0, 0, 0, 0, 0, -0.045], "Mo from the precursor alone": [0, 0, 0, 0, 0, 0, 0], "at_400_°C_where_the_cycles_give_no_growth": {"left_on_each_nm2": {"Cl*": 11, "N*": 7.7}}}, "optB88-vdW": {"outcomes": {"50 to 325 °C": "no growth of Mo, with solid MoCl2 favoured", "350 to 550 °C": "no growth of Mo", "575 to 650 °C": "etching"}, "°C": [100, 150, 200, 250, 300, 350, 400], "Mo in a cycle": [0, 0, 0, 0, 0, -0.049, -0.075], "Mo from the precursor alone": [0, 0, 0, 0, 0, 0, -0.068], "at_400_°C_where_the_cycles_give_no_growth": {"left_on_each_nm2": {"Cl*": 10, "N*": 7.4}}}, "RPBE": {"outcomes": {"50 to 225 °C": "no growth of Mo, with solid MoCl2 favoured", "250 to 650 °C": "etching"}, "°C": [100, 150, 200, 250, 300, 350, 400], "Mo in a cycle": [0, 0, 0, -0.92, -0.95, -32000, -31000], "Mo from the precursor alone": [0, 0, 0, -0.089, -0.95, -32000, -31000], "at_225_°C_where_the_cycles_give_no_growth": {"left_on_each_nm2": {"Cl*": 11, "N*": 7.8}}}, "rev-vdW-DF2, if every adsorbate crowds every other": {"50 to 350 °C": "no growth of Mo, with solid MoCl2 favoured", "375 to 575 °C": "no growth of Mo", "600 to 650 °C": "etching"}, "rev-vdW-DF2, if a metal atom can join or leave the film with one halogen, as at a kink": {"50 to 300 °C": "no growth of Mo, with solid MoCl2 favoured", "325 to 500 °C": "no growth of Mo", "525 to 650 °C": "etching"}}, "one_simulated_cycle": {"about": "Cycle 3 of rev-vdW-DF2's simulation at 400 °C, on each nm². Only the largest amounts are given.", "doses": [{"dose": "MoCl5", "gases_given_off_less_taken_up": {"MoCl4(g)": 400, "MoCl5(g)": -400, "Cl2(g)": 200, "N2(g)": 0.092, "Cl(g)": 0.008}, "left_after_its_purge": {"Cl*": 11, "N*": 7.3}}, {"dose": "NH3", "gases_given_off_less_taken_up": {"H2(g)": 710, "NH3(g)": -480, "N2(g)": 240, "MoCl4(g)": 0.018}, "left_after_its_purge": {"Cl*": 11, "N*": 7.5}}]}, "simulated_window_up_to_400_°C": {"rev-vdW-DF2": "none", "r²SCAN+rVV10": "none", "optB88-vdW": "none", "RPBE": "none", "agreement": "No functional has one.", "rev-vdW-DF2, if every adsorbate crowds every other": "none", "rev-vdW-DF2, if a metal atom can join or leave the film with one halogen, as at a kink": "none"}}